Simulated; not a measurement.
{"material": "amorphous La₂O₃", "defect": "Sn in place of La", "method": "These results are calculated by density functional theory, in the hybrid HSE06 unless a key names another functional. The film is modelled by 6 periodic cells, with no surface, which were chosen from 9 for a low energy and a wide gap. First the learned potential PET-MAD-S 1.6 quenched them from the melt at about 400 K/ps, with springs to keep hot anions from pairing. r²SCAN then aged each by keeping whichever of over 100 local disturbances lowered it, and r²SCAN+rVV10 relaxed it to zero stress. Plain r²SCAN then relaxed its atoms once more. Each site is a random La atom of a cell. The film only relaxes about the defect, and isn't melted or annealed with it, so an impurity that was there during growth may be bonded otherwise. Our plane-wave PAW DFT code relaxed each charge at fixed volume and spin, first in r²SCAN (500 eV) from distorted starts and from the neighbouring charges' structures, and then in HSE06 (450 eV) from the best of those, at Γ. Spin–orbit coupling and zero-point motion are left out. Charged cells have Kumagai and Oba's correction, and vertical levels that of Gake et al., both in our own code, with the film's dielectric constants from perturbation theory in r²SCAN, at Γ in one to three of its cells.", "known_error": "In our tests, mostly on vacancies, H and main-group guests in oxides and nitrides, a site's thermodynamic level in HSE06 moved by 0.05 eV in VASP at the same structures (root mean square), by 0.2 in a cell four times as large, and by 0.2 with 60% more starts, which moved a mean of six sites by 0.1. Most hardly moved, and a few by 1 eV or more. Those starts moved HSE06's vertical levels by 0.4 eV, and formation energies in both HSE06 and r²SCAN by 0.2, apart from two sites in Si₃N₄. Where we compared them, HSE06's gaps of such cells lay from about 1.5 eV under measured ones (SiO₂ and AlN) to about 1 over (Nb₂O₅), so whether a level near an edge is in a real film's gap isn't settled.", "check_against_measurements": "In HSE06, eleven vertical levels in amorphous oxides were 0.9 eV from measured absorption, photoemission and detrapping energies (root mean square), which misses our bar of 0.6, though an absorption also has the attraction that these leave out. The error in a change was 1.2 eV, against 2.1 for predicting none. HSE06's thermodynamic levels in two silicate glasses failed against redox potentials in melts: under 80% of pairs were in order, and changes were worse than predicting none. A melt compensates each charge and these cells don't, and the errors follow the defect's charge, by about 1 eV for each unit.", "definitions": "A level is the Fermi level at which two relaxed charges are equal in energy, whatever barrier lies between them. A vertical level keeps the atoms of its first charge, and has no attraction between electron and hole. Each method's edges are its own highest filled and lowest empty levels of the same cell with nothing added. They can be tail states, and they and the film's own traps can lie on the miscoordinated atoms that a fast quench leaves. U is the level at which a charge gains an electron less that at which it loses one. It is given only at sites where every carrier is on or beside the defect, and the spin on the Sn changes in both steps with no bond between anions made or broken, so its mean needn't be the difference of the mean levels. A carrier counts as spread if under about half of it lies in a sphere of 15 atoms' volume. So small a cell can't hold a shallow, hydrogen-like state. A state with no unpaired electron is spin-restricted. Each method has its own state of each charge, which is the lowest that it found, except that one with a spread carrier has to be 0.7 eV lower to count, and one with a carrier trapped elsewhere 0.5 eV. Charges that weren't tried can be lower, as the film itself can trap further carriers. A bond is any contact within 0.45 Å of the covalent radii's sum that no third atom bridges at over 80°. Formation energies have the Fermi level at the method's own valence edge, and exchange atoms with grey Sn and double hcp La. They leave out what the glass itself gained, where undoing the defect shows a gain. If the Sn held all the change, its formal valence would be the charge plus 3. An atom's spin or share is that in its Voronoi cell.", "charges_tried": ["+1", "0", "−1"], "site": "4 of 6", "place_angstrom": [10.56, 2.59, 7.92], "bonds_of_the_La_that_was_there_in_r2scan": "O at 2.25, O at 2.34, O at 2.51, O at 2.58, O at 2.59, O at 2.84, O at 2.99 Å", "the_host_cells_atoms_by_number_of_bonds_in_r2scan": {"La": {"5": 1, "6": 29, "7": 12}, "O": {"3": 2, "4": 48, "5": 13}}, "structure_before_relaxing_made_from_the_r2scan_host": {"lattice_angstrom": [[11.757, 0.444, 0.135], [0.454, 12.668, -0.64], [0.139, -0.635, 12.331]], "positions_angstrom": {"La1": [8.71, 5.43, 1.19], "La2": [9.55, 11.95, 7.87], "La3": [7.86, 2.36, 2.75], "La4": [1.95, 3.36, 6.98], "La5": [11.93, 8.4, 2.04], "La6": [4.25, 1.99, 0.21], "La7": [7.84, 1.66, 11.31], "La8": [10.74, 0.7, 5.07], "La9": [5.92, 7.7, 11.26], "La10": [7.96, 8.59, 8.49], "La11": [1.58, 0.22, 9.69], "La12": [5.89, 8.88, 5.01], "La13": [4.77, 3.44, 4.09], "La14": [8.48, 4.96, 9.33], "La15": [11.64, 6.86, 7.69], "La16": [9.58, 9.23, 5.08], "La17": [0.75, 4.05, 10.49], "La18": [1.77, 1.39, 3.23], "La19": [6.97, 2.6, 7.31], "La20": [8.02, 5.66, 5.15], "La21": [7.64, 12.29, 4.85], "La22": [10.27, 7.35, 11.23], "La23": [2.16, 4.77, 1.53], "La24": [5.25, -0.96, 9.1], "La25": [11.74, 10.65, 10.45], "La26": [5.3, 6.48, 2.18], "La27": [1.14, 10.42, 6.13], "La28": [3.4, 10.69, 11.77], "La29": [4.45, 4.34, 10.56], "La30": [5.99, 12.09, 1.92], "La31": [3.02, 10.23, 2.89], "La32": [3.41, 8.79, 8.27], "La33": [8.03, 10.83, 11.3], "La34": [2.44, 7.03, 4.78], "La35": [10.4, 11.67, 1.53], "La36": [8.1, 8.89, 1.88], "La37": [-0.41, 4.47, 4.18], "La38": [3.42, 0.09, 6.18], "La39": [2.16, 7.85, -0.99], "La40": [11.33, 1.46, 12.9], "La41": [5.42, 6.02, 7.64], "O42": [1.22, 5.28, 5.9], "O43": [2.26, 9.37, 10.19], "O44": [12.27, 3.6, 2.28], "O45": [11.42, 0.79, 2.72], "O46": [8.13, 8.54, 11.21], "O47": [9.83, 7.42, 1.35], "O48": [8.14, 11.16, 1.25], "O49": [3.04, 2.19, 5.17], "O50": [7.15, 7.37, 3.6], "O51": [9.23, 4.46, 3.45], "O52": [9.61, 6.99, 8.87], "O53": [2.68, 3.68, -0.59], "O54": [0.21, 11.49, 8.22], "O55": [11.57, 2.82, 5.55], "O56": [4.14, 5.89, 12.44], "O57": [7.67, 10.12, 3.98], "O58": [8.8, 4.18, 7.06], "O59": [11.78, 2.26, 10.63], "O60": [3.45, 11.12, 7.32], "O61": [9.78, 4.99, 11.3], "O62": [6.14, 4.03, 8.84], "O63": [3.19, -0.22, 2.12], "O64": [0.87, 6.11, 3.08], "O65": [4.05, 6.95, 9.64], "O66": [11.14, 9.86, 0.01], "O67": [1.39, 9.01, 4.0], "O68": [4.2, 7.62, 6.37], "O69": [7.09, 7.39, 6.56], "O70": [13.69, 14.31, 7.12], "O71": [5.5, 10.52, 0.1], "O72": [5.76, 9.51, 9.17], "O73": [6.49, 4.34, 2.66], "O74": [6.12, 1.35, 4.09], "O75": [7.22, -0.28, 10.12], "O76": [0.99, 5.61, 12.44], "O77": [6.4, 1.03, 0.96], "O78": [5.87, 2.76, 11.55], "O79": [8.88, 1.02, 6.71], "O80": [3.78, -0.25, 10.81], "O81": [12.29, 7.08, 9.96], "O82": [5.61, 0.5, 7.2], "O83": [6.84, 6.63, 9.42], "O84": [1.34, 8.31, 6.98], "O85": [6.98, 7.05, 0.62], "O86": [3.42, 2.74, 2.22], "O87": [8.81, 0.43, 3.86], "O88": [9.71, -0.54, 12.38], "O89": [10.12, 6.95, 5.48], "O90": [10.69, 11.2, 5.74], "O91": [6.01, 4.39, 5.95], "O92": [0.95, -0.69, 11.87], "O93": [3.63, 5.39, 3.43], "O94": [8.66, 2.35, 9.26], "O95": [4.29, 8.31, 3.43], "O96": [7.96, 10.53, 6.83], "O97": [9.0, 3.03, 0.78], "O98": [5.02, 11.23, 4.12], "O99": [2.27, 9.46, 0.83], "O100": [10.22, 9.7, 2.94], "O101": [9.67, 10.15, 9.38], "O102": [11.62, 4.51, 8.41], "O103": [2.73, 4.11, 9.02], "O104": [1.92, 11.98, 4.32], "Sn105": [10.56, 2.59, 7.92]}}, "gap_in_hse06_ev": 4.81, "gap_in_r2scan_ev": 3.78, "levels": [{"charges": "+1/0", "above_valence_edge_in_hse06_ev": 2.99, "below_conduction_edge_in_hse06_ev": 1.82, "above_valence_edge_in_r2scan_ev": 2.18}, {"charges": "0/−1", "above_valence_edge_in_hse06_ev": 2.05, "below_conduction_edge_in_hse06_ev": 2.77, "above_valence_edge_in_r2scan_ev": 1.36}, {"charges": "+1/−1", "above_valence_edge_in_hse06_ev": 2.52, "below_conduction_edge_in_hse06_ev": 2.29, "above_valence_edge_in_r2scan_ev": 1.77}], "vertical_levels": [{"from_charge": "+1", "to_charge": "0", "above_valence_edge_in_hse06_ev": 4.45, "below_conduction_edge_in_hse06_ev": 0.36}, {"from_charge": "0", "to_charge": "+1", "above_valence_edge_in_hse06_ev": 1.39, "below_conduction_edge_in_hse06_ev": 3.42}, {"from_charge": "0", "to_charge": "−1", "above_valence_edge_in_hse06_ev": 3.82, "below_conduction_edge_in_hse06_ev": 0.99}, {"from_charge": "−1", "to_charge": "0", "above_valence_edge_in_hse06_ev": 0.6, "below_conduction_edge_in_hse06_ev": 4.21}], "u_by_charge_in_hse06_ev": {"0": -0.95}, "states_in_hse06": [{"charge": "+1", "unpaired_electrons": 0, "lowest_of_the_charges_tried_at_fermi_levels": "below 2.52 eV", "formation_energy_in_r2scan_ev": 2.62, "correction_included_in_hse06_ev": -0.01, "bonds_of_the_added_Sn": "O at 1.98, O at 2.01, O at 2.03, O at 2.06, O at 2.07 Å", "unpaired_electrons_tried_in_either_method": [0], "starts": {"HSE06": 1, "r²SCAN": 8}, "largest_force_ev_per_angstrom": 0.026, "relaxed_positions_of_atoms_that_moved_over_0.15_angstrom": {"La4": [1.73, 3.19, 7.09], "La11": [1.55, 0.34, 9.85], "La16": [9.73, 9.25, 5.15], "La17": [0.53, 4.04, 10.56], "La19": [6.77, 2.62, 7.25], "La20": [7.91, 5.71, 4.99], "La29": [4.32, 4.35, 10.48], "La40": [11.27, 1.38, 13.06], "O44": [12.28, 3.53, 2.43], "O45": [11.46, 0.68, 2.83], "O46": [8.13, 8.62, 11.07], "O54": [0.35, 11.51, 8.26], "O55": [11.38, 2.78, 5.99], "O56": [4.22, 5.93, 12.31], "O57": [7.79, 9.98, 4.12], "O58": [8.66, 4.25, 6.89], "O59": [11.91, 2.26, 11.05], "O60": [3.66, 10.87, 7.06], "O63": [3.15, -0.35, 2.17], "O70": [14.65, 14.27, 7.41], "O79": [9.02, 1.26, 6.76], "O82": [5.75, 0.44, 7.17], "O90": [10.81, 11.32, 5.74], "O94": [8.82, 2.51, 9.12], "O96": [8.23, 10.57, 6.82], "O98": [5.23, 11.2, 4.01], "O102": [11.26, 4.2, 8.43], "O103": [2.37, 4.2, 9.09], "Sn105": [10.01, 2.93, 7.49]}}, {"charge": "0", "unpaired_electrons": 1, "carriers": "on or beside the defect", "formation_energy_in_r2scan_ev": 4.8, "bonds_of_the_added_Sn": "O at 2.04, O at 2.09, O at 2.15, O at 2.19, O at 2.30 Å", "atoms_with_most_spin": [{"atom": "Sn105", "spin": 0.41}, {"atom": "O55", "spin": 0.14, "from_the_added_atom_angstrom": 2.2, "bonds": "Sn at 2.19, La at 2.37, La at 2.56, La at 2.61 Å"}, {"atom": "O79", "spin": 0.11, "from_the_added_atom_angstrom": 2.3, "bonds": "Sn at 2.30, La at 2.50, La at 2.53, La at 2.55, La at 2.58 Å"}, {"atom": "O102", "spin": 0.1, "from_the_added_atom_angstrom": 2.1, "bonds": "Sn at 2.09, La at 2.48, La at 2.63, La at 2.64, La at 2.88 Å"}], "unpaired_electrons_tried_in_either_method": [1], "starts": {"HSE06": 1, "r²SCAN": 15}, "largest_force_ev_per_angstrom": 0.032, "relaxed_positions_of_atoms_that_moved_over_0.15_angstrom": {"La2": [9.69, 12.06, 7.87], "La4": [1.7, 3.19, 7.08], "La7": [7.82, 1.79, 11.22], "La11": [1.52, 0.34, 9.82], "La16": [9.72, 9.27, 5.16], "La17": [0.53, 4.06, 10.55], "La29": [4.32, 4.33, 10.47], "La40": [11.27, 1.38, 13.05], "O45": [11.46, 0.69, 2.83], "O46": [8.13, 8.64, 11.08], "O54": [0.38, 11.45, 8.27], "O55": [11.41, 2.88, 5.8], "O56": [4.23, 5.92, 12.31], "O57": [7.79, 10.0, 4.12], "O58": [8.76, 4.14, 6.9], "O59": [11.89, 2.27, 11.02], "O60": [3.66, 10.88, 7.06], "O70": [14.68, 14.28, 7.42], "O79": [8.81, 1.15, 6.67], "O82": [5.74, 0.44, 7.17], "O90": [10.82, 11.34, 5.74], "O94": [8.7, 2.51, 9.14], "O96": [8.26, 10.57, 6.82], "O98": [5.16, 11.17, 3.99], "O101": [9.71, 10.3, 9.42], "O102": [11.24, 4.36, 8.44], "O103": [2.37, 4.19, 9.08], "Sn105": [10.14, 2.8, 7.58]}}, {"charge": "−1", "unpaired_electrons": 0, "carriers": "on or beside the defect", "lowest_of_the_charges_tried_at_fermi_levels": "above 2.52 eV", "formation_energy_in_r2scan_ev": 6.16, "correction_included_in_hse06_ev": 0.13, "bonds_of_the_added_Sn": "O at 2.08, O at 2.08, O at 2.10, La at 3.29 Å", "unpaired_electrons_tried_in_either_method": [0, 2], "starts": {"HSE06": 2, "r²SCAN": 30}, "largest_force_ev_per_angstrom": 0.012, "relaxed_positions_of_atoms_that_moved_over_0.15_angstrom": {"La4": [1.69, 3.14, 6.98], "La8": [10.66, 0.84, 5.21], "La11": [1.5, 0.34, 9.8], "La16": [9.76, 9.28, 5.18], "La17": [0.58, 4.06, 10.54], "La29": [4.31, 4.31, 10.45], "La38": [3.58, 0.09, 6.14], "O54": [0.37, 11.43, 8.29], "O55": [11.91, 2.84, 5.22], "O57": [7.8, 9.93, 4.14], "O58": [8.86, 4.02, 6.94], "O59": [11.84, 2.28, 10.95], "O60": [3.69, 10.86, 7.08], "O70": [14.61, 14.23, 7.37], "O78": [5.77, 2.73, 11.44], "O79": [8.61, 0.94, 6.68], "O90": [10.84, 11.35, 5.74], "O96": [8.29, 10.5, 6.83], "O98": [5.18, 11.15, 3.98], "O101": [9.7, 10.28, 9.45], "O102": [11.21, 4.47, 8.53], "O103": [2.4, 4.14, 9.05], "Sn105": [10.25, 2.74, 7.86]}}]}